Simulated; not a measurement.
{"formula": "LaEuCuO4", "space_group": "I4mm", "property": "relaxed structure and formation energy", "method": {"name": "r²SCAN", "program": "dft", "known_error": "On oxides and halides in our tests, it missed measured formation enthalpies by 0.07 eV per atom and volumes by 1% on average. Its competing phases and elements may have used any of our builds. Put on one zero, their energies agreed within 0.13 meV per atom in nine of ten, but about one magnetic run in fifty ended in another state."}, "notes": ["A learned potential took the relaxation's first steps, and DFT finished it. No distortion of lower symmetry was looked for, except any that an order of spins or orbitals brings, so the crystal may be unstable against one.", "The hull is built from a list of measured and predicted phases of these elements, in the same method. Most of those were relaxed by a learned potential and then loosely by DFT, which in a few left the potential's cell as it was.", "In our tests the cohesive energies of 22 transition metals missed by 0.4 eV per atom on average, and a compound carries its elements' errors in proportion.", "A label such as O1 counts that element's sites, in the structure's order.", "Our list of phases has no other structure of this formula, so none was compared.", "r²SCAN puts Eu's filled 4f levels too high, which narrows the gap of a compound of divalent Eu or closes it, and its volume can be 5% too small. It also binds trivalent Eu too weakly, by about 0.6 eV for each Eu atom beyond its usual error, in our test against measurement. r²SCAN binds monovalent Cu in oxides too weakly against divalent Cu and the metal, by about 0.1 eV for each Cu atom in our test against measurement. So it makes Cu₂O unstable against CuO and Cu, though the real one is stable.", "Its gap is called direct or indirect in the zone of the magnetic cell, which is twice as large as the crystal's primitive cell and folds its bands.", "Beside the open 4f shell of trivalent Ce, Eu or Yb, the gap in r²SCAN usually opens at the 4f levels, and was 4 to 8 times too narrow in our tests on five oxides.", "r²SCAN can choose the wrong magnetic order, or give one to a crystal that really has none."], "caution": "Some of these results are doubtful; see the notes after them.", "structure": {"cell": {"a": 3.937, "c": 12.288}, "sites": [["La", "2a", 0, 0, 0], ["Eu", "2a", 0, 0, 0.2967], ["Cu", "2a", 0, 0, 0.6573], ["O", "4b", 0, 0.5, 0.1559], ["O", "4b", 0, 0.5, 0.3956]], "relaxed_in": "r²SCAN", "before_relaxation": {"source": "a calculated one, made by putting other elements into a structure from the Materials Project or the Crystallography Open Database and relaxing it with the learned potential PET-OMat", "space_group": "I4mm", "cell": {"a": 3.964, "c": 12.435}, "sites": [["La", "2a", 0, 0, 0], ["Eu", "2a", 0, 0, 0.2971], ["Cu", "2a", 0, 0, 0.6571], ["O", "4b", 0, 0.5, 0.1542], ["O", "4b", 0, 0.5, 0.3964]]}}, "values": {"formation_energy_eV_per_atom": -2.67, "energy_above_hull_meV_per_atom": 5, "cohesive_energy_eV_per_atom": 5.72, "band_gap_eV": 0.21, "gap_is_direct": false, "least_direct_gap_eV": 0.49, "density_g_per_cm3": 7.29, "volume_Å3_per_atom": 13.61, "magnetic_order": "antiferromagnetic", "kind_of_order_is_decided_in_this_method": true, "net_moment_μB_per_formula_unit": 0.0, "dimensions_of_bonding": 3, "is_polar": true, "nearest_neighbours_Å": {"Cu–O": 1.97, "Eu–O": 2.31, "La–O": 2.35}, "neighbours": {"La": "8 O (4 at 2.35 and 4 at 2.75 Å) [LaO₈ cube]", "Eu": "8 O (4 at 2.31 and 4 at 2.62 Å) [EuO₈ cube]", "Cu": "4 O at 1.97 Å [CuO₄ square]", "O1": "2 Cu at 1.97 Å (179° apart), 2 Eu at 2.62 Å and 2 La at 2.75 Å", "O2": "2 Eu at 2.31 Å and 2 La at 2.35 Å"}, "shortest_distances_of_other_pairs_Å": {"Eu–Cu": 3.27, "La–Cu": 3.39, "La–Eu": 3.65, "La–La": 3.94, "Eu–Eu": 3.94, "Cu–Cu": 3.94}, "lowest_mixture_of_other_formulas": [{"formula": "Eu2CuO4", "space_group": "I4/mmm", "share_of_atoms": 0.5, "formation_energy_eV_per_atom": -2.476, "structure_is_from": "the Materials Project"}, {"formula": "La2CuO4", "space_group": "I4/mmm", "share_of_atoms": 0.5, "formation_energy_eV_per_atom": -2.874, "structure_is_from": "the Materials Project"}], "energy_above_that_mixture_meV_per_atom": 5}, "notes_on_the_results": {"notes": ["Through its 8 O, La shares a face with 1 Eu, edges with 4 La, 4 Eu and 4 Cu, and corners with 4 Eu. Through its 8 O, Eu shares a face with 1 La, edges with 4 La, 4 Eu and 4 Cu, and corners with 4 La. Through its 4 O, Cu shares edges with 4 La and 4 Eu, and corners with 4 Cu (Cu–O–Cu 179°).", "The formation energy is relative to double hcp La, distorted bcc Eu (antiferromagnetic in r²SCAN), fcc Cu and O₂ molecules.", "Its Eu has a moment of about 6 μB, which marks it as trivalent, or nearly so. The real trivalent ion has no moment in its ground state, since its orbital moment, which is left out here, cancels its spin. r²SCAN also puts its one empty majority-spin 4f level at or just above the Fermi level, which closes any real gap or makes it far too narrow."]}, "run_times": {"relaxation_and_ground_state": ["r²SCAN single point, 12 runs (spin-polarised): from 7 s (7 atoms, 100 k-points) to 31 s (7 atoms, 1,024 k-points) on 4 vCPUs (AMD EPYC), summing to 3.5 min.", "r²SCAN single point, 3 runs (14 atoms, spin-polarised): from 9 s (144 k-points, light settings) to 18 s (512 k-points) on 16 vCPUs (AMD EPYC), summing to 39 s.", "r²SCAN relaxation, 3 runs (spin-polarised): from 13 s (7 atoms, 400 k-points, 6 steps) to 29 s (14 atoms, 512 k-points, 5 steps) on 16 vCPUs (AMD EPYC), summing to 57 s.", "r²SCAN single point with band energies, 3 runs (14 atoms, 512 k-points, spin-polarised): from 21 s (bands at 62 k-points) to 43 s (bands at 128 k-points) on 16 vCPUs, summing to 88 s.", "Together these used 63 vCPU-minutes."]}}